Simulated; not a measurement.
{"formula": "AgZn2InTe4", "space_group": "I-42m", "property": "point defect", "of": {"defect": "Mn on Zn's site"}, "method": {"name": "DD-RSH-CAM supercell at one k-point, with the atoms held where r²SCAN+rVV10 left them after a search in PBEsol, and corrected for its size", "program": "VASP 6.6.1, with our DFT code for the band gap and the permittivities, and pydefect 0.10.1 for the correction", "known_error": "Only four levels of V to Ni in semiconductors were checked, which were 0.5 eV from measured ones on average and up to 1.2."}, "notes": ["Charges from +3 to −1 were calculated, in a supercell of 48 atoms whose images lie 11.7 Å apart. There, at one mean-value k-point, away from Γ, VASP relaxed 26 defect structures with PBEsol, and then, with r²SCAN+rVV10, the best at each charge that the defect held. A relaxation stops, often at its first step in the second functional, once it is predicted to gain under 4 meV more in the first or 8 meV in the second, and that gain is counted. One that runs out of steps may have up to 50 meV left. The size correction (after Kumagai and Oba) uses a static permittivity of 11.1 to 11.4 by axis.", "Where Mn has a partly filled d or f shell, its levels are less sure, since its structures and spins come from semilocal functionals, and a hybrid too can misplace such a shell.", "Only the nearest neighbours are listed, so longer bonds may be left out.", "The remaining notes are on the crystal's structure and ground state.", "r²SCAN+rVV10 puts Cu's and Ag's filled d levels too high, so such a compound's gap is typically 0.6 to 1.1 eV too narrow, and can close.", "With spin–orbit coupling a gap in r²SCAN+rVV10 is usually too narrow, so it needn't be nearer the real one than the gap without."], "structure": {"cell": {"a": 6.259, "c": 12.526}, "sites": [["Ag", "2a", 0, 0, 0], ["Zn", "4d", 0, 0.5, 0.25], ["In", "2b", 0, 0, 0.5], ["Te", "8i", 0.2472, 0.2472, 0.1335]], "relaxed_in": "r²SCAN+rVV10", "starting_structure": "a calculated one from the Materials Project"}, "values": {"host_band_gap_eV": 1.89, "stable_charges": [0], "transition_levels": []}, "ground_state": {"method": "r²SCAN+rVV10", "program": "our DFT code", "energy_above_hull_meV_per_atom": 10, "magnetic_order": "none"}, "notes_on_the_results": {"notes": ["VASP then ran DD-RSH-CAM on four of the defect's structures and on the perfect cell, with the atoms held. Those are the states that were stable in r²SCAN or might become so, with any other spin that lay lowest in PBEsol but that neither of the two could hold, and the hybrid hasn't tested any other charge. The valence-band top is the perfect cell's highest level, moved by r²SCAN's step from its k-point to the true top, and the gap of 1.9 eV is DD-RSH-CAM's by our DFT code. These values leave out spin–orbit coupling, which narrows the ground state's gap by 0.24 eV. DD-RSH-CAM's share of exact exchange falls from 100% at short range to 12% at long range, which is the inverse of the crystal's electronic permittivity, and is half way between at 0.4 Å.", "The defect is neutral at every Fermi level, with no level found in the gap. No positive state was found to be stable in the gap (though the crossing (+1/0) lies only 0.18 eV inside the valence band). No negative state was found to be stable in the gap.", "Counting from the valence-band top, the study from r²SCAN+rVV10's energies, in HSE06's gap of 1.5 eV, has no level in the gap.", "At a charge of 0, with five unpaired electrons and 97% of the atoms' spin on one Mn, it has 4 Te at 2.72 Å, where Zn had 4 Te at 2.65 Å.", "In DD-RSH-CAM some of the charge is in a band at a charge of +3, so that state is left out."]}, "run_times": {"this_property": ["Our DFT code, r²SCAN DFPT permittivity and Born charges with their ground state (8 atoms, 5×5×5 k-mesh, 7×7×7 k-mesh for the density and further k-points of its own for the field's response): 4.7 min on 4 vCPUs (Intel Xeon 6975P-C).", "Our DFT code, RPA@r²SCAN dielectric matrix at one q-point with its ground state (8 atoms, 4 k-points, 1,024 empty bands, 150 eV screening cutoff): 40 s on 16 vCPUs (AMD EPYC).", "Our DFT code, DD-RSH-CAM single point (8 atoms, 75 k-points): 60 s on 16 vCPUs (AMD EPYC).", "Our DFT code, DD-RSH-CAM's screened stand-in single point with band energies (8 atoms, 75 k-points, bands at 3 k-points): 1.8 min on 16 vCPUs (AMD EPYC).", "Our DFT code, r²SCAN single point, 2 runs (8 atoms): 7 s (36 k-points) and 28 s (147 k-points) on 4 vCPUs.", "Our DFT code, r²SCAN single point with band energies, 2 runs (8 atoms, 36 k-points): 11 s (bands at 10 k-points) and 14 s (bands at 39 k-points) on 4 vCPUs (Intel Xeon 6975P-C).", "Our DFT code, HSE06 single point with band energies (8 atoms, 75 k-points, bands at 3 k-points): 88 s on 16 vCPUs (AMD EPYC).", "Our DFT code, r²SCAN single point with band energies (8 atoms, 75 k-points, bands at 4 k-points): 11 s on 4 vCPUs (AMD EPYC).", "Our DFT code, r²SCAN DFPT Γ-point phonons, permittivity and Born charges with their ground state (8 atoms, 5×5×5 k-mesh, 7×7×7 k-mesh for the density and further k-points of its own for the field's response): 1.7 min on 16 vCPUs (AMD EPYC).", "pydefect, finite-size charge corrections, 30 runs: 2 to 4 s each on 4 vCPUs (AMD EPYC), summing to 70 s.", "Its runs, timed or not, include those on the perfect crystal, and the semilocal search for the defect's structures."]}}